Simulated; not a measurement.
{"formula": "CaMg2Sb2", "space_group": "P-3m1", "property": "surface energy and band edges", "of": {"face": "(1 0 -1 1)", "termination": "Mg, with Sb at 0.75 Å beneath it as cut"}, "method": {"name": "r²SCAN+rVV10 on a slab, with HSE06 for the band edges that are marked so", "program": "dft", "known_error": "In our tests on ten faces, ionisation energies were on average 0.4 eV off in HSE06 and 0.8 in r²SCAN, and up to 1.1 and 1.7 too low (MgO), and seven faces' affinities 0.3 and 0.4 eV off on average, and up to 0.9 and 1.2; the surface energy is untested."}, "notes": ["The cut breaks 5.0 Ca–Sb (3.26 Å) and 5.0 Mg–Sb (2.84 Å) bonds per nm², besides 10.1 Ca–Mg (3.86 Å) and 2.5 Mg–Mg (3.33 Å) contacts, for the two new faces together.", "The slab is bare and stoichiometric. A learned potential (PET-OMat) chose its cut and starting positions, from which r²SCAN+rVV10 relaxed it, with its middle held. A reconstruction may have been missed.", "The remaining notes are on the crystal's structure and ground state.", "Without spin–orbit coupling, a narrow gap in r²SCAN+rVV10 of a compound of Sb, Te, Hg or Tl can be too wide as well as too narrow.", "With spin–orbit coupling a gap in r²SCAN+rVV10 is usually too narrow, so it needn't be nearer the real one than the gap without."], "structure": {"cell": {"a": 4.647, "c": 7.523}, "sites": [["Ca", "1a", 0, 0, 0], ["Mg", "2d", "1/3", "2/3", 0.3687], ["Sb", "2d", "1/3", "2/3", 0.7548]], "relaxed_in": "r²SCAN+rVV10", "starting_structure": "a measured one from the Crystallography Open Database", "slab": {"atoms": 30, "thickness_A": 21.3, "surface_cell": {"a": 4.65, "b": 8.84, "gamma": 74.8}}}, "values": {"surface_energy_J_per_m2": 0.57, "ionisation_energy_eV": 3.84, "electron_affinity_eV": 2.71, "ionisation_energy_hse06_eV": 3.92, "electron_affinity_hse06_eV": 2.59, "gap_at_face_eV": 1.14, "tensile_surface_stress_averaged_over_directions_N_per_m": 0.4, "outer_atoms_move_out_from_slab_middle_A": {"Mg": -0.32}}, "ground_state": {"method": "r²SCAN+rVV10", "program": "dft", "energy_above_hull_meV_per_atom": 0, "magnetic_order": "none"}, "notes_on_the_results": {"notes": ["The values leave out spin–orbit coupling, which takes the crystal's gap from 1.14 to 0.97 eV, and can move both band edges."]}, "run_times": {"this_property": ["The learned potential PET-OMat, first guess at the structure, which DFT may not use (5 atoms): 7 s on 4 vCPUs (AMD EPYC).", "The learned potential PET-OMat, screening and relaxations of candidate slabs, 3 runs (at most 128 atoms): from 14 s (1 face) to 3.0 min (12 faces) on 16 vCPUs, summing to 4.1 min.", "r²SCAN+rVV10 relaxation in a fixed cell, 7 runs (cell with vacuum): from 6 s (15 atoms, 16 k-points, 2 steps) to 77 s (80 atoms, 4 k-points, 4 steps) on 16 vCPUs (AMD EPYC), summing to 4.3 min.", "r²SCAN+rVV10 relaxation in a fixed cell (10 atoms, 16 k-points, cell with vacuum, 4 steps): 7 s on 4 vCPUs (AMD EPYC).", "r²SCAN+rVV10 single point, 7 runs (cell with vacuum): from 13 s (20 atoms, 15 k-points) to 48 s (80 atoms, 6 k-points) on 16 vCPUs (AMD EPYC), summing to 3.2 min.", "r²SCAN+rVV10 single point, 9 runs: from 4 s (5 atoms, 100 k-points) to 35 s (30 atoms, 6 k-points, cell with vacuum) on 4 vCPUs (AMD EPYC), summing to 95 s.", "r²SCAN+rVV10 single point with band energies, 4 runs (cell with vacuum): from 9 s (15 atoms, 25 k-points, bands at 12 k-points) to 2.0 min (80 atoms, 6 k-points, bands at 12 k-points) on 16 vCPUs (AMD EPYC), summing to 3.9 min.", "r²SCAN+rVV10 single point with band energies, 2 runs (5 atoms, bands at 1 k-point): 3 s (75 k-points) and 4 s (144 k-points) on 4 vCPUs (AMD EPYC).", "HSE06 single point with band energies (5 atoms, 144 k-points, bands at 1 k-point): 21 s on 16 vCPUs (AMD EPYC).", "HSE06 single point, 3 runs (cell with vacuum): from 26 s (10 atoms, 9 k-points) to 17 min (30 atoms, 6 k-points) on 16 vCPUs (AMD EPYC), summing to 22 min.", "HSE06 single point (60 atoms, 4 k-points, cell with vacuum): 2.8 h on 32 vCPUs (AMD EPYC).", "Together these used 100 vCPU-hours.", "These runs were for 4 cuts of its faces together."]}}